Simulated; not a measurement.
{"formula": "InPuBr4", "space_group": "C2/c", "property": "band gap", "method": {"name": "HSE06, without phonons or spin–orbit coupling", "program": "dft", "known_error": "We have no test on such magnets, and in our tests on four magnetic dioxides of actinides HSE06 missed the measured gap by 0.3 eV on average."}, "notes": ["The least direct gap is taken within one spin.", "Spin–orbit coupling, which is left out, splits a partly filled f shell, and may change this gap markedly.", "Coordinates of k are in the reciprocal axes of the conventional cell.", "The remaining notes are on the crystal's structure and ground state.", "A partly filled 5f shell has several states in r²SCAN, and a calculation can end in one that is up to 0.1 eV per atom above the lowest, with another gap and another ranking of the magnetic orders.", "r²SCAN puts the filled 5f levels of plutonium too high and the empty ones too low, so the real gap may be much wider than r²SCAN's, as it was by 1.5 to 2 eV in our tests of three dioxides.", "r²SCAN+rVV10 can choose the wrong magnetic order, or give one to a crystal that really has none."], "caution": "The crystal's structure or ground state is in some doubt; see the notes after the results.", "structure": {"cell": {"a": 9.733, "b": 15.155, "c": 7.235, "beta": 127.01}, "sites": [["In", "4e", 0, 0.1439, 0.25], ["Pu", "4e", 0, 0.5885, 0.25], ["Br", "8f", 0.164, 0.2798, 0.6742], ["Br", "8f", 0.2264, 0.4655, 0.2332]], "relaxed_in": "r²SCAN+rVV10", "starting_structure": "a calculated one from the Alexandria database"}, "values": {"band_gap_eV": 2.42, "gap_type": "indirect", "valence_top_at": "zone-boundary point k = (0.5, 0.5, −0.5)", "conduction_bottom_at": "Γ", "least_direct_gap_eV": 2.51, "least_direct_gap_at": "zone-boundary point k = (0.5, 0.5, −0.5)", "band_gap_with_spin_orbit_eV": null}, "ground_state": {"method": "r²SCAN+rVV10", "program": "dft", "energy_above_hull_meV_per_atom": 47, "band_gap_eV": 0.87, "band_gap_with_spin_orbit_eV": 0.76, "magnetic_order": "ferromagnetic", "kind_of_order_is_decided_in_this_method": false}, "notes_on_the_results": {"notes": ["Both edges belong to the majority spin.", "HSE06 with spin–orbit coupling isn't set up here for magnets. The change that the coupling makes in r²SCAN+rVV10 would leave a gap of 2.32 eV, but what it does to this partly filled shell there needn't hold in HSE06.", "The remaining notes are on the crystal's structure and ground state.", "The ground state's moments on plutonium are the spins alone, without the orbital moments that spin–orbit coupling brings. The real moments on plutonium, and their order, may be quite different, or they may vanish.", "The magnetic order is undecided, since the lowest states are too close to rank with confidence.", "The gap depends on the order: in r²SCAN+rVV10 and on the same k-points, another state, with opposed spins and no net moment, has a gap that is 0.15 eV wider."]}, "run_times": {"this_property": ["HSE06 single point with band energies (12 atoms, 3×3×3 k-mesh, bands at 9 k-points, spin-polarised): 11 min on 16 vCPUs (Intel Xeon).", "HSE06 single point with band energies (12 atoms, 3×3×3 k-mesh, bands at 9 k-points, spin-polarised): 6.2 min on 32 vCPUs (Intel Xeon).", "PBEsol+U single point, 2 runs (12 atoms, 6 k-points, spin-polarised): 18 s to 1.7 min each on 4 vCPUs (Intel Xeon).", "PBEsol+U search for the lowest filling of the orbitals (12 atoms, 6 k-points, spin-polarised, light settings): 80 s on 4 vCPUs (Intel Xeon).", "Together these used 6.4 vCPU-hours."]}}